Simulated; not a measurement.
{"material": "amorphous Ti₀.₆Zn₀.₄O₁.₆ on SiGe", "family": "amorphous insulators on silicon, germanium and other cubic channels", "design": {"channel": "SiGe", "host": "Ti", "guest": "Zn", "share": 0.4, "nitrogen": 0}, "what": "one periodic stack of amorphous Ti₀.₆Zn₀.₄O₁.₆ and SiGe(001), with two interfaces", "formula": "Ti30Zn20Ge44O96Si44", "method": "A stack is periodic, with two abrupt interfaces on SiGe(001), and has no native oxide, interlayer, hydrogen or fixed charge. The insulator has just enough extra anions to take the electrons of the faces' cut bonds. The channel is an unstrained, ordered cell of eight atoms, and not a random alloy. The insulator was melted and quenched between the faces by the learned potential PET-MAD, with every mass set to 25 u, under restraints that keep the channel whole, its back bonds free of anions, the anions apart and the film unpolarised. Then r²SCAN relaxed it for up to about eight steps at one k-point, with the channel's inner planes held, and lined up the two sides by the potentials at their atoms. The insulator's edges are medians over 6 cells of the glass alone, which PET-MAD quenched and r²SCAN relaxed. They are from PBE0 with 1/ε∞ of exact exchange, in one snapshot of PET-MAD's zero-point and 300 K vibrations. The channel's edges are HSE06's at r²SCAN's lattice, with the valence edge raised as spin–orbit coupling raises r²SCAN's. The code is our DFT code, but for the channel's lattice and spin–orbit shift and the glass's ε∞, which are VASP's.", "check_against_measurements": {"summary": "This method failed its check, against internal photoemission from one group on 12 channels and photoemission from seven groups on silicon. Between channels, a change in the insulator's conduction edge over the channel's valence edge was 0.68 eV off (root mean square), where 0.5 was allowed and predicting no change gives 0.70. A change of insulator was 0.69 eV off for electrons, against 0.64, and 0.87 for holes, against 0.92. Without silica, both were about twice as far off as predicting no change. Against internal photoemission, the conduction edges of insulators other than silica lay 0.5 eV too low on silicon, on average, and 0.5 eV too high on germanium. Barriers for holes were 0.7 eV too high on average, and Al₂O₃'s and HfO₂'s on silicon 0.9 to 2.3 eV too high. Nine of the alloy channels weren't compared, SiGe among them. The channel's gap, which the barrier for electrons subtracts, is unchecked, as are the density, the permittivity and the bonds.", "properties": {}}, "caveats": ["The potential feels no long-range field, and it sets where the ions near the interface end up, and so the interface's dipole. Melting eight pairs again in r²SCAN moved their mean barriers by up to 0.7 eV, and the standard errors leave that out.", "A stack has a gap if r²SCAN gives it over 0.3 eV at its one k-point. The others are averaged in, and the mean is unsound if they are the majority.", "By our own rule, a cell is partly crystallised if its cations' strongest Bragg peak is over half a perfect crystal's. Glassy ones have 0.15 to 0.4 of it, and some lie between.", "The hybrid's gaps of these glasses can miss those of real films by about 2 eV either way. Silica's is 9.9 eV against a measured 8.9 (Afanas'ev and Stesmans, 2000)."], "this_stack": {"electron_barrier_ev": 0.62, "hole_barrier_ev": 3.43, "r2scan_gap_at_one_k_point_ev": 0.603}, "mean_of_all_stacks": {"electron_barrier_ev": 0.916, "hole_barrier_ev": 3.134, "percent_with_a_gap": 100.0}, "partly_crystallised": false, "strongest_bragg_peak_of_the_cations": 0.188, "mean_atom_of_the_channel_faces": {"bonds_to_insulator_anions": 2.062, "bonds_to_insulator_cations": 0.062, "bonds_along_the_face": 0.0, "share_with_under_four_bonds": 0.0}, "largest_force_left_ev_angstrom": 0.047, "quench_ps": 14.4, "structure_from_learned_potential": {"lattice_angstrom": [[11.106, 0.0, 0.0], [0.0, 11.106, 0.0], [0.0, 0.0, 31.142]], "sites_fractional": [["Si", 0.9803, 0.9681, 0.4473], ["Ge", 0.2592, 0.2682, 0.4502], ["Si", 0.976, 0.4791, 0.4472], ["Ge", 0.2513, 0.7621, 0.4417], ["Si", 0.4773, 0.9578, 0.45], ["Ge", 0.7641, 0.2748, 0.4423], ["Si", 0.4816, 0.4617, 0.4486], ["Ge", 0.7537, 0.7764, 0.4514], ["Si", 0.1153, 0.3735, 0.4026], ["Ge", 0.3803, 0.1187, 0.4079], ["Si", 0.1111, 0.8721, 0.3981], ["Ge", 0.3811, 0.614, 0.4047], ["Si", 0.6122, 0.371, 0.3984], ["Ge", 0.881, 0.1195, 0.404], ["Si", 0.618, 0.8745, 0.401], ["Ge", 0.8693, 0.6258, 0.4057], ["Si", 0.0015, 0.2451, 0.3576], ["Ge", 0.2458, 0.0027, 0.3588], ["Si", 0.995, 0.742, 0.3567], ["Ge", 0.2448, 0.4997, 0.3585], ["Si", 0.497, 0.2401, 0.357], ["Ge", 0.7454, 0.0024, 0.358], ["Si", 0.5006, 0.7437, 0.3579], ["Ge", 0.743, 0.5023, 0.358], ["Si", 0.1223, 0.125, 0.312], ["Ge", 0.3778, 0.375, 0.312], ["Si", 0.1223, 0.625, 0.312], ["Ge", 0.3778, 0.875, 0.312], ["Si", 0.6223, 0.125, 0.312], ["Ge", 0.8778, 0.375, 0.312], ["Si", 0.6223, 0.625, 0.312], ["Ge", 0.8778, 0.875, 0.312], ["Si", 0.0027, 0.0, 0.2675], ["Ge", 0.2472, 0.25, 0.2675], ["Si", 0.0027, 0.5, 0.2675], ["Ge", 0.2472, 0.75, 0.2675], ["Si", 0.5027, 0.0, 0.2675], ["Ge", 0.7472, 0.25, 0.2675], ["Si", 0.5027, 0.5, 0.2675], ["Ge", 0.7472, 0.75, 0.2675], ["Si", 0.1223, 0.375, 0.2229], ["Ge", 0.3778, 0.125, 0.2229], ["Si", 0.1223, 0.875, 0.2229], ["Ge", 0.3778, 0.625, 0.2229], ["Si", 0.6223, 0.375, 0.2229], ["Ge", 0.8778, 0.125, 0.2229], ["Si", 0.6223, 0.875, 0.2229], ["Ge", 0.8778, 0.625, 0.2229], ["Si", 0.0027, 0.25, 0.1783], ["Ge", 0.2472, 0.0, 0.1783], ["Si", 0.0027, 0.75, 0.1783], ["Ge", 0.2472, 0.5, 0.1783], ["Si", 0.5027, 0.25, 0.1783], ["Ge", 0.7472, 0.0, 0.1783], ["Si", 0.5027, 0.75, 0.1783], ["Ge", 0.7472, 0.5, 0.1783], ["Si", 0.1223, 0.125, 0.1337], ["Ge", 0.3778, 0.375, 0.1337], ["Si", 0.1223, 0.625, 0.1337], ["Ge", 0.3778, 0.875, 0.1337], ["Si", 0.6223, 0.125, 0.1337], ["Ge", 0.8778, 0.375, 0.1337], ["Si", 0.6223, 0.625, 0.1337], ["Ge", 0.8778, 0.875, 0.1337], ["Si", 0.9996, 0.0066, 0.0915], ["Ge", 0.2555, 0.2436, 0.0888], ["Si", 0.0035, 0.5031, 0.0887], ["Ge", 0.2481, 0.7472, 0.0866], ["Si", 0.4943, 0.0081, 0.0894], ["Ge", 0.7437, 0.2565, 0.0871], ["Si", 0.502, 0.4951, 0.0848], ["Ge", 0.7519, 0.7482, 0.0919], ["Si", 0.126, 0.3722, 0.0479], ["Ge", 0.4018, 0.1483, 0.0389], ["Si", 0.1207, 0.8882, 0.0478], ["Ge", 0.3801, 0.6229, 0.0385], ["Si", 0.6203, 0.3679, 0.0351], ["Ge", 0.8884, 0.1401, 0.0463], ["Si", 0.6224, 0.8766, 0.0527], ["Ge", 0.8912, 0.6428, 0.045], ["Si", 0.0334, 0.2374, 0.0001], ["Ge", 0.2375, 0.0295, 0.0056], ["Si", 0.9774, 0.8065, 0.001], ["Ge", 0.2401, 0.4866, 0.9968], ["Si", 0.6036, 0.2349, 0.9701], ["Ge", 0.7512, 0.0054, 0.0123], ["Si", 0.536, 0.7422, 0.0042], ["Ge", 0.7434, 0.5341, 0.0038], ["O", 0.6731, 0.1495, 0.8733], ["Ti", 0.9855, 0.2436, 0.6015], ["Zn", 0.0245, 0.2681, 0.8997], ["Zn", 0.6441, 0.5895, 0.5281], ["O", 0.4927, 0.2313, 0.9345], ["O", 0.2807, 0.4757, 0.8788], ["O", 0.2806, 0.9553, 0.6443], ["Ti", 0.2606, 0.8467, 0.5997], ["Ti", 0.0264, 0.6958, 0.6985], ["O", 0.2443, 0.0124, 0.8065], ["O", 0.2869, 0.2107, 0.6696], ["O", 0.1049, 0.2039, 0.7767], ["O", 0.712, 0.2398, 0.4947], ["O", 0.3735, 0.4003, 0.5922], ["Ti", 0.8295, 0.1148, 0.8554], ["Zn", 0.9193, 0.8922, 0.9224], ["Ti", 0.3978, 0.3224, 0.6413], ["O", 0.449, 0.6608, 0.7297], ["O", 0.6485, 0.6182, 0.7789], ["Ti", 0.6152, 0.7287, 0.7233], ["Zn", 0.9718, 0.3862, 0.6924], ["O", 0.7889, 0.7098, 0.7234], ["Ti", 0.8944, 0.4516, 0.8354], ["O", 0.4547, 0.1581, 0.6142], ["O", 0.1419, 0.2579, 0.5877], ["O", 0.2984, 0.3746, 0.9598], ["Zn", 0.562, 0.4623, 0.8077], ["O", 0.045, 0.8219, 0.6607], ["Ti", 0.8717, 0.505, 0.5944], ["Ti", 0.4953, 0.147, 0.8727], ["O", 0.4446, 0.5814, 0.8266], ["Zn", 0.2234, 0.239, 0.7268], ["O", 0.3177, 0.7021, 0.6244], ["Ti", 0.4861, 0.1962, 0.7656], ["O", 0.1143, 0.1783, 0.8627], ["Zn", 0.4059, 0.9576, 0.7856], ["Ti", 0.7053, 0.7966, 0.6198], ["O", 0.8231, 0.5407, 0.9539], ["O", 0.4562, 0.0617, 0.7285], ["O", 0.3628, 0.8699, 0.4565], ["O", 0.963, 0.5416, 0.7304], ["O", 0.609, 0.7505, 0.6662], ["O", 0.8611, 0.2794, 0.8638], ["O", 0.7259, 0.4625, 0.5619], ["Ti", 0.9715, 0.1306, 0.7547], ["O", 0.8337, 0.9925, 0.7169], ["O", 0.9886, 0.3106, 0.9578], ["Ti", 0.1508, 0.5252, 0.8475], ["O", 0.0449, 0.5398, 0.4868], ["O", 0.6231, 0.8859, 0.5813], ["O", 0.3691, 0.3797, 0.4663], ["Zn", 0.1825, 0.1014, 0.6281], ["O", 0.9251, 0.3715, 0.5582], ["Zn", 0.5525, 0.4404, 0.704], ["Ti", 0.4493, 0.6207, 0.8836], ["O", 0.9044, 0.2494, 0.7221], ["Ti", 0.1261, 0.8958, 0.7775], ["O", 0.5941, 0.6991, 0.8826], ["Zn", 0.3973, 0.056, 0.6699], ["Zn", 0.9849, 0.4897, 0.9442], ["O", 0.0369, 0.8778, 0.8262], ["O", 0.8883, 0.609, 0.8126], ["Ti", 0.7959, 0.5617, 0.7545], ["O", 0.1424, 0.3874, 0.7159], ["O", 0.3314, 0.2452, 0.7761], ["O", 0.4666, 0.8066, 0.8071], ["Ti", 0.6678, 0.0235, 0.7175], ["O", 0.7596, 0.4837, 0.8721], ["O", 0.4594, 0.9975, 0.8915], ["O", 0.8769, 0.0902, 0.8], ["O", 0.5074, 0.6715, 0.5541], ["O", 0.2626, 0.8068, 0.7665], ["O", 0.2738, 0.9538, 0.9559], ["Zn", 0.7383, 0.6322, 0.9097], ["O", 0.662, 0.1586, 0.7481], ["O", 0.6548, 0.0986, 0.9786], ["O", 0.9545, 0.1463, 0.554], ["O", 0.921, 0.3816, 0.6349], ["O", 0.3978, 0.4576, 0.6775], ["O", 0.8766, 0.8789, 0.4659], ["Ti", 0.6102, 0.176, 0.6256], ["O", 0.2347, 0.5731, 0.7922], ["O", 0.042, 0.7969, 0.954], ["O", 0.0639, 0.0271, 0.4841], ["O", 0.0709, 0.0037, 0.7367], ["Ti", 0.9265, 0.7577, 0.8389], ["O", 0.2294, 0.5362, 0.5476], ["O", 0.8644, 0.7503, 0.892], ["O", 0.6398, 0.0456, 0.6608], ["Zn", 0.633, 0.7601, 0.8233], ["O", 0.1236, 0.1307, 0.9846], ["Zn", 0.1594, 0.6997, 0.9227], ["O", 0.1349, 0.5658, 0.9633], ["O", 0.8593, 0.8947, 0.9854], ["Ti", 0.3901, 0.8851, 0.9258], ["O", 0.3316, 0.7362, 0.9044], ["Ti", 0.1206, 0.5063, 0.7523], ["Ti", 0.3706, 0.6878, 0.7815], ["Ti", 0.2216, 0.1694, 0.8224], ["Ti", 0.5268, 0.8344, 0.5387], ["O", 0.6176, 0.8795, 0.7434], ["Ti", 0.1149, 0.6354, 0.5296], ["Zn", 0.3763, 0.5863, 0.5797], ["O", 0.0548, 0.4425, 0.8044], ["O", 0.5699, 0.3058, 0.6586], ["Zn", 0.8493, 0.8569, 0.7563], ["O", 0.6365, 0.6491, 0.9854], ["O", 0.5388, 0.9616, 0.4966], ["O", 0.7045, 0.3137, 0.9433], ["O", 0.5566, 0.3434, 0.8573], ["O", 0.7915, 0.8329, 0.8146], ["O", 0.7787, 0.6652, 0.5996], ["O", 0.9595, 0.6161, 0.6471], ["Ti", 0.3801, 0.3665, 0.9104], ["O", 0.68, 0.7463, 0.5006], ["O", 0.722, 0.471, 0.7127], ["Zn", 0.2448, 0.3608, 0.5496], ["O", 0.5725, 0.497, 0.4846], ["O", 0.0982, 0.6692, 0.8642], ["O", 0.8723, 0.3844, 0.4637], ["O", 0.1867, 0.7381, 0.4927], ["O", 0.9004, 0.04, 0.8971], ["O", 0.5452, 0.3553, 0.7595], ["O", 0.8014, 0.4061, 0.7899], ["O", 0.111, 0.7699, 0.5782], ["Zn", 0.3318, 0.6226, 0.6786], ["Ti", 0.9654, 0.7428, 0.6095], ["O", 0.1724, 0.6293, 0.7082], ["O", 0.0089, 0.1258, 0.6443], ["O", 0.1722, 0.0136, 0.5707], ["O", 0.497, 0.104, 0.8142], ["O", 0.8513, 0.8728, 0.625], ["O", 0.9694, 0.6076, 0.5647], ["O", 0.0122, 0.7795, 0.7504], ["Zn", 0.7474, 0.3066, 0.7419], ["Ti", 0.105, 0.1108, 0.5329], ["Zn", 0.9488, 0.9765, 0.6668], ["O", 0.2067, 0.2386, 0.5047], ["Ti", 0.7, 0.3305, 0.8852], ["O", 0.4821, 0.4977, 0.9196], ["O", 0.0193, 0.4496, 0.8828], ["O", 0.4933, 0.8293, 0.9654], ["Ti", 0.7755, 0.3112, 0.542], ["O", 0.7279, 0.2189, 0.5869], ["O", 0.348, 0.229, 0.8687], ["O", 0.3765, 0.8669, 0.5606]]}, "structure_after_r2scan": {"lattice_angstrom": [[11.106, 0.0, 0.0], [0.0, 11.106, 0.0], [0.0, 0.0, 31.142]], "sites_fractional": [["Si", 0.979, 0.9691, 0.4444], ["Ge", 0.2637, 0.2746, 0.448], ["Si", 0.9769, 0.4777, 0.446], ["Ge", 0.2524, 0.7662, 0.4396], ["Si", 0.4791, 0.9582, 0.4476], ["Ge", 0.7659, 0.2734, 0.4413], ["Si", 0.4845, 0.4649, 0.4463], ["Ge", 0.7559, 0.7762, 0.4491], ["Si", 0.1173, 0.3744, 0.4019], ["Ge", 0.3817, 0.1215, 0.4081], ["Si", 0.1121, 0.8726, 0.3969], ["Ge", 0.3811, 0.6177, 0.4046], ["Si", 0.614, 0.3695, 0.3979], ["Ge", 0.8804, 0.1215, 0.4026], ["Si", 0.6191, 0.8736, 0.3998], ["Ge", 0.8699, 0.6249, 0.4055], ["Si", 0.0026, 0.2465, 0.3568], ["Ge", 0.2474, 0.0038, 0.3582], ["Si", 0.9949, 0.7421, 0.3561], ["Ge", 0.2464, 0.5006, 0.3578], ["Si", 0.4978, 0.2407, 0.3564], ["Ge", 0.7456, 0.0018, 0.3569], ["Si", 0.5007, 0.7444, 0.3569], ["Ge", 0.744, 0.5015, 0.3574], ["Si", 0.1223, 0.125, 0.312], ["Ge", 0.3778, 0.375, 0.312], ["Si", 0.1223, 0.625, 0.312], ["Ge", 0.3778, 0.875, 0.312], ["Si", 0.6223, 0.125, 0.312], ["Ge", 0.8778, 0.375, 0.312], ["Si", 0.6223, 0.625, 0.312], ["Ge", 0.8778, 0.875, 0.312], ["Si", 0.0027, 0.0, 0.2675], ["Ge", 0.2472, 0.25, 0.2675], ["Si", 0.0027, 0.5, 0.2675], ["Ge", 0.2472, 0.75, 0.2675], ["Si", 0.5027, 0.0, 0.2675], ["Ge", 0.7472, 0.25, 0.2675], ["Si", 0.5027, 0.5, 0.2675], ["Ge", 0.7472, 0.75, 0.2675], ["Si", 0.1223, 0.375, 0.2229], ["Ge", 0.3778, 0.125, 0.2229], ["Si", 0.1223, 0.875, 0.2229], ["Ge", 0.3778, 0.625, 0.2229], ["Si", 0.6223, 0.375, 0.2229], ["Ge", 0.8778, 0.125, 0.2229], ["Si", 0.6223, 0.875, 0.2229], ["Ge", 0.8778, 0.625, 0.2229], ["Si", 0.0027, 0.25, 0.1783], ["Ge", 0.2472, 0.0, 0.1783], ["Si", 0.0027, 0.75, 0.1783], ["Ge", 0.2472, 0.5, 0.1783], ["Si", 0.5027, 0.25, 0.1783], ["Ge", 0.7472, 0.0, 0.1783], ["Si", 0.5027, 0.75, 0.1783], ["Ge", 0.7472, 0.5, 0.1783], ["Si", 0.1223, 0.125, 0.1337], ["Ge", 0.3778, 0.375, 0.1337], ["Si", 0.1223, 0.625, 0.1337], ["Ge", 0.3778, 0.875, 0.1337], ["Si", 0.6223, 0.125, 0.1337], ["Ge", 0.8778, 0.375, 0.1337], ["Si", 0.6223, 0.625, 0.1337], ["Ge", 0.8778, 0.875, 0.1337], ["Si", 0.0005, 0.0055, 0.0914], ["Ge", 0.2556, 0.2429, 0.0888], ["Si", 0.0035, 0.5037, 0.0888], ["Ge", 0.2482, 0.7473, 0.0868], ["Si", 0.4938, 0.0078, 0.0891], ["Ge", 0.7451, 0.2554, 0.0871], ["Si", 0.5016, 0.4941, 0.0841], ["Ge", 0.7518, 0.7491, 0.0917], ["Si", 0.1266, 0.3729, 0.0477], ["Ge", 0.4042, 0.1499, 0.0377], ["Si", 0.1221, 0.8878, 0.0473], ["Ge", 0.3814, 0.6256, 0.0378], ["Si", 0.6241, 0.367, 0.0342], ["Ge", 0.8905, 0.1395, 0.0455], ["Si", 0.6225, 0.8768, 0.0519], ["Ge", 0.8924, 0.6443, 0.0445], ["Si", 0.0371, 0.2374, 0.9996], ["Ge", 0.2396, 0.029, 0.0064], ["Si", 0.9788, 0.807, 0.0008], ["Ge", 0.2419, 0.4877, 0.9972], ["Si", 0.6118, 0.2369, 0.9694], ["Ge", 0.7521, 0.0054, 0.0118], ["Si", 0.5398, 0.7412, 0.0033], ["Ge", 0.7476, 0.5341, 0.003], ["O", 0.6815, 0.1464, 0.8734], ["Ti", 0.9997, 0.2581, 0.6013], ["Zn", 0.0307, 0.2668, 0.8989], ["Zn", 0.6507, 0.5797, 0.5272], ["O", 0.5017, 0.235, 0.9327], ["O", 0.2872, 0.4778, 0.8779], ["O", 0.2991, 0.9685, 0.6397], ["Ti", 0.2794, 0.8522, 0.5972], ["Ti", 0.0422, 0.7037, 0.6964], ["O", 0.2507, 0.0196, 0.8041], ["O", 0.3125, 0.2136, 0.6671], ["O", 0.125, 0.2165, 0.7747], ["O", 0.7255, 0.2312, 0.4947], ["O", 0.3787, 0.4161, 0.589], ["Ti", 0.8359, 0.1155, 0.8534], ["Zn", 0.9214, 0.8943, 0.9223], ["Ti", 0.4116, 0.3299, 0.6356], ["O", 0.4531, 0.6676, 0.7293], ["O", 0.6544, 0.6175, 0.7775], ["Ti", 0.6195, 0.7318, 0.7228], ["Zn", 0.9766, 0.3961, 0.6916], ["O", 0.7918, 0.7122, 0.7228], ["Ti", 0.9027, 0.4552, 0.8346], ["O", 0.4702, 0.1909, 0.5992], ["O", 0.1569, 0.2721, 0.5903], ["O", 0.3037, 0.3766, 0.9599], ["Zn", 0.5657, 0.4636, 0.8052], ["O", 0.0631, 0.8337, 0.66], ["Ti", 0.8776, 0.5084, 0.5906], ["Ti", 0.5046, 0.1455, 0.8734], ["O", 0.4495, 0.5827, 0.8249], ["Zn", 0.25, 0.2546, 0.7241], ["O", 0.3321, 0.7088, 0.6231], ["Ti", 0.4996, 0.1957, 0.7661], ["O", 0.1232, 0.1857, 0.8597], ["Zn", 0.4131, 0.96, 0.7854], ["Ti", 0.7126, 0.7838, 0.618], ["O", 0.8284, 0.5431, 0.9528], ["O", 0.4575, 0.0622, 0.7311], ["O", 0.3617, 0.8749, 0.4551], ["O", 0.9737, 0.55, 0.7286], ["O", 0.6148, 0.7601, 0.6664], ["O", 0.8685, 0.2797, 0.8617], ["O", 0.7457, 0.451, 0.5553], ["Ti", 0.9889, 0.1471, 0.7557], ["O", 0.8242, 0.9804, 0.7064], ["O", 0.993, 0.3083, 0.9564], ["Ti", 0.1569, 0.5287, 0.8468], ["O", 0.0434, 0.5413, 0.4858], ["O", 0.6364, 0.8761, 0.5791], ["O", 0.3708, 0.3862, 0.4656], ["Zn", 0.1982, 0.1109, 0.6241], ["O", 0.9509, 0.3877, 0.5573], ["Zn", 0.5682, 0.437, 0.7007], ["Ti", 0.4542, 0.6203, 0.8823], ["O", 0.9149, 0.2531, 0.72], ["Ti", 0.13, 0.9026, 0.7766], ["O", 0.5996, 0.6977, 0.8804], ["Zn", 0.4149, 0.0541, 0.6706], ["Zn", 0.9888, 0.4879, 0.9437], ["O", 0.0432, 0.8816, 0.8249], ["O", 0.8941, 0.6133, 0.8112], ["Ti", 0.8036, 0.5641, 0.7531], ["O", 0.152, 0.3923, 0.7136], ["O", 0.3475, 0.2549, 0.7758], ["O", 0.4708, 0.8085, 0.8072], ["Ti", 0.6651, 0.0198, 0.7125], ["O", 0.7688, 0.486, 0.8708], ["O", 0.4617, 0.9972, 0.891], ["O", 0.885, 0.0964, 0.7974], ["O", 0.5126, 0.669, 0.5497], ["O", 0.2651, 0.8114, 0.7664], ["O", 0.2763, 0.9497, 0.9563], ["Zn", 0.7422, 0.6337, 0.9095], ["O", 0.6696, 0.1548, 0.7435], ["O", 0.6604, 0.0984, 0.9762], ["O", 0.9609, 0.1727, 0.5488], ["O", 0.9286, 0.3902, 0.634], ["O", 0.4157, 0.4629, 0.6742], ["O", 0.8764, 0.8804, 0.4638], ["Ti", 0.6163, 0.183, 0.6193], ["O", 0.2404, 0.5772, 0.7913], ["O", 0.0414, 0.794, 0.9533], ["O", 0.0616, 0.0295, 0.4818], ["O", 0.068, 0.0127, 0.7356], ["Ti", 0.9296, 0.7624, 0.8372], ["O", 0.2297, 0.5433, 0.545], ["O", 0.8638, 0.7559, 0.8895], ["O", 0.6038, 0.051, 0.6582], ["Zn", 0.6394, 0.761, 0.8219], ["O", 0.128, 0.1315, 0.984], ["Zn", 0.1631, 0.7004, 0.9227], ["O", 0.1386, 0.5645, 0.9621], ["O", 0.8608, 0.8946, 0.9843], ["Ti", 0.3921, 0.884, 0.9257], ["O", 0.3359, 0.7355, 0.9032], ["Ti", 0.1294, 0.511, 0.7507], ["Ti", 0.3743, 0.6923, 0.7809], ["Ti", 0.2355, 0.1765, 0.8213], ["Ti", 0.5438, 0.8289, 0.5346], ["O", 0.619, 0.8827, 0.7434], ["Ti", 0.114, 0.6404, 0.5266], ["Zn", 0.3785, 0.594, 0.5764], ["O", 0.0621, 0.4484, 0.8028], ["O", 0.5813, 0.3087, 0.6544], ["Zn", 0.8542, 0.863, 0.7525], ["O", 0.6388, 0.6474, 0.9836], ["O", 0.5458, 0.958, 0.4937], ["O", 0.7133, 0.3134, 0.9418], ["O", 0.5727, 0.3411, 0.8522], ["O", 0.7972, 0.8371, 0.8112], ["O", 0.7567, 0.6392, 0.6016], ["O", 0.9765, 0.6275, 0.6457], ["Ti", 0.3834, 0.3672, 0.9107], ["O", 0.6837, 0.7427, 0.4988], ["O", 0.736, 0.4708, 0.7111], ["Zn", 0.2506, 0.3686, 0.547], ["O", 0.5812, 0.4972, 0.481], ["O", 0.1034, 0.6719, 0.8635], ["O", 0.8772, 0.3801, 0.464], ["O", 0.1828, 0.7445, 0.4902], ["O", 0.9122, 0.0396, 0.8935], ["O", 0.5621, 0.3537, 0.7571], ["O", 0.8159, 0.4077, 0.7877], ["O", 0.131, 0.7773, 0.5764], ["Zn", 0.3456, 0.6247, 0.6766], ["Ti", 0.9905, 0.7531, 0.6081], ["O", 0.1858, 0.6338, 0.7069], ["O", 0.0191, 0.1281, 0.6395], ["O", 0.1773, 0.0262, 0.5667], ["O", 0.5069, 0.1036, 0.8146], ["O", 0.8628, 0.8605, 0.6195], ["O", 0.9655, 0.6319, 0.563], ["O", 0.0179, 0.7879, 0.748], ["Zn", 0.7559, 0.3045, 0.7416], ["Ti", 0.1084, 0.1173, 0.528], ["Zn", 0.9587, 0.9824, 0.6641], ["O", 0.2093, 0.2441, 0.5029], ["Ti", 0.709, 0.3319, 0.8838], ["O", 0.4913, 0.4942, 0.9165], ["O", 0.0263, 0.4499, 0.8814], ["O", 0.4997, 0.8269, 0.9633], ["Ti", 0.8077, 0.2972, 0.5388], ["O", 0.7508, 0.2195, 0.5868], ["O", 0.3587, 0.2321, 0.8678], ["O", 0.389, 0.8671, 0.5571]]}, "definitions": "The barrier for holes is the channel's valence edge less the insulator's, and that for electrons is the insulator's conduction edge less the channel's. By our own rule, the glass's valence edge passes over one filled level for every 20 anions, which in oxides usually puts it 0.2 to 0.7 eV under the highest, and with nitrogen can put it further. Its conduction edge passes over up to as many empty levels that are spread over fewer than ten atoms.", "run_times": ["r²SCAN and HSE06 on the channel's crystal in our DFT code (8 atoms): 40 s on 16 vCPUs (AMD EPYC).", "melt, quench and vibrations of the glass with PET-MAD, 6 runs (117 atoms): 964 to 1,126 s each on 4 vCPUs (Intel Xeon).", "r²SCAN relaxation of the glass in our DFT code, 6 runs (117 atoms): 205 to 996 s each on 16 vCPUs (AMD EPYC, Intel Xeon).", "levels of the glass in our DFT code, once with HSE06 and twice with dielectric-dependent PBE0, 6 runs (117 atoms): 366 to 647 s each on 16 vCPUs (AMD EPYC, Intel Xeon).", "melt and quench of the insulator on the channel with PET-MAD, 10 runs (234 atoms): 597 to 1,031 s each on 16 vCPUs (AMD EPYC, Intel Xeon).", "r²SCAN relaxation of the stack in our DFT code, 10 runs (234 atoms): 188 to 335 s each on 16 vCPUs (AMD EPYC)."]}